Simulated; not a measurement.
{"material": "amorphous La₀.₇Y₀.₃O₁.₂₉N₀.₁₄ on SiGe₃", "family": "amorphous insulators on silicon, germanium and other cubic channels", "design": {"channel": "SiGe3", "host": "La", "guest": "Y", "share": 0.3, "nitrogen": 0.1}, "what": "band alignment of amorphous La₀.₇Y₀.₃O₁.₂₉N₀.₁₄ and SiGe₃(001), as the mean of 10 stacks", "method": "A stack is periodic, with two abrupt interfaces on SiGe₃(001), and has no native oxide, interlayer, hydrogen or fixed charge. The insulator has just enough extra anions to take the electrons of the faces' cut bonds. The channel is an unstrained, ordered cell of eight atoms, and not a random alloy. The insulator was melted and quenched between the faces by the learned potential PET-MAD, with every mass set to 25 u, under restraints that keep the channel whole, its back bonds free of anions, the anions apart and the film unpolarised. Then r²SCAN relaxed it for up to about eight steps at one k-point, with the channel's inner planes held, and lined up the two sides by the potentials at their atoms. The insulator's edges are medians over 6 cells of the glass alone, which PET-MAD quenched and r²SCAN relaxed. They are from PBE0 with 1/ε∞ of exact exchange, in one snapshot of PET-MAD's zero-point and 300 K vibrations. The channel's edges are HSE06's at r²SCAN's lattice, with the valence edge raised as spin–orbit coupling raises r²SCAN's. The code is our DFT code, but for the channel's lattice and spin–orbit shift and the glass's ε∞, which are VASP's. The optical permittivity is from r²SCAN in VASP.", "check_against_measurements": {"summary": "This method failed its check, against internal photoemission from one group on 12 channels and photoemission from seven groups on silicon. Between channels, a change in the insulator's conduction edge over the channel's valence edge was 0.68 eV off (root mean square), where 0.5 was allowed and predicting no change gives 0.70. A change of insulator was 0.69 eV off for electrons, against 0.64, and 0.87 for holes, against 0.92. Without silica, both were about twice as far off as predicting no change. Against internal photoemission, the conduction edges of insulators other than silica lay 0.5 eV too low on silicon, on average, and 0.5 eV too high on germanium. Barriers for holes were 0.7 eV too high on average, and Al₂O₃'s and HfO₂'s on silicon 0.9 to 2.3 eV too high. Nine of the alloy channels weren't compared, SiGe among them. The channel's gap, which the barrier for electrons subtracts, is unchecked, as are the density, the permittivity and the bonds.", "properties": {}}, "caveats": ["The potential feels no long-range field, and it sets where the ions near the interface end up, and so the interface's dipole. Melting eight pairs again in r²SCAN moved their mean barriers by up to 0.7 eV, and the standard errors leave that out.", "A stack has a gap if r²SCAN gives it over 0.3 eV at its one k-point. The others are averaged in, and the mean is unsound if they are the majority.", "By our own rule, a cell is partly crystallised if its cations' strongest Bragg peak is over half a perfect crystal's. Glassy ones have 0.15 to 0.4 of it, and some lie between.", "The hybrid's gaps of these glasses can miss those of real films by about 2 eV either way. Silica's is 9.9 eV against a measured 8.9 (Afanas'ev and Stesmans, 2000)."], "percent_of_stacks_with_a_gap": 50.0, "channel_gap_ev": 0.817, "values": {"electron_barrier_ev": 1.809, "hole_barrier_ev": 1.017, "insulator_gap_ev": 3.644, "density_g_cm3": 5.571, "optical_permittivity": 4.321}, "standard_errors_of_sampling": {"electron_barrier_ev": 0.173, "hole_barrier_ev": 0.141, "insulator_gap_ev": 0.082, "density_g_cm3": 0.044, "optical_permittivity": 0.049}, "standard_deviation_between_stacks_ev": 0.422, "with_the_glass_edges_from": {"r2scan": {"electron_barrier_ev": 1.328, "hole_barrier_ev": 0.395}, "hse06": {"electron_barrier_ev": 1.594, "hole_barrier_ev": 0.892}, "dielectric_dependent_pbe0_at_rest": {"electron_barrier_ev": 1.889, "hole_barrier_ev": 1.193}}, "partly_crystallised_but_counted_with_the_rest": {"stacks": "0 of 10", "cells_of_the_glass": "0 of 6"}, "definitions": "The barrier for holes is the channel's valence edge less the insulator's, and that for electrons is the insulator's conduction edge less the channel's. By our own rule, the glass's valence edge passes over one filled level for every 20 anions, which in oxides usually puts it 0.2 to 0.7 eV under the highest, and with nitrogen can put it further. Its conduction edge passes over up to as many empty levels that are spread over fewer than ten atoms.", "run_times": ["r²SCAN and HSE06 on the channel's crystal in our DFT code (8 atoms): 227 s on 16 vCPUs (AMD EPYC).", "melt, quench and vibrations of the glass with PET-MAD, 6 runs (97 atoms): 717 to 2,381 s each on 4 vCPUs (AMD EPYC, Intel Xeon).", "r²SCAN relaxation of the glass in our DFT code, 6 runs (97 atoms): 294 to 892 s each on 16 vCPUs (AMD EPYC, Intel Xeon).", "levels of the glass in our DFT code, once with HSE06 and twice with dielectric-dependent PBE0, 6 runs (97 atoms): 298 to 905 s each on 16 vCPUs (AMD EPYC, Intel Xeon).", "melt and quench of the insulator on the channel with PET-MAD, 10 runs (215 atoms): 1,024 to 1,356 s each on 16 vCPUs (AMD EPYC).", "r²SCAN relaxation of the stack in our DFT code, 10 runs (215 atoms): 287 to 851 s each on 16 vCPUs (AMD EPYC, Intel Xeon)."]}